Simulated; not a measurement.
{"formula": "Fe2GaCl8", "space_group": "Cm", "property": "relaxed structure and formation energy", "method": {"name": "r²SCAN+U+rVV10 (U = 2.5 eV on Fe)", "program": "dft", "known_error": "On oxides and halides with a U in our tests, it missed measured formation enthalpies by 0.03 eV per atom and volumes by 2% on average. Its competing phases and elements may have used any of our builds. Put on one zero, their energies agreed within 0.13 meV per atom in nine of ten, but about one magnetic run in fifty ended in another state."}, "notes": ["A learned potential took the relaxation's first steps, and DFT finished it. No distortion of lower symmetry was looked for, except any that an order of spins or orbitals brings, so the crystal may be unstable against one.", "The hull is built from a list of measured and predicted phases of these elements, in the same method. Most of those were relaxed by a learned potential and then loosely by DFT, which in a few left the potential's cell as it was.", "The energies of the metals with a U, and of O₂, F₂ and Cl₂, each have a shift that is fitted to measured formation enthalpies.", "A label such as Fe1 counts that element's sites, in the structure's order.", "The formation energy is relative to Fe's fitted energy, α-Ga and Cl₂'s fitted energy.", "Our list of phases has no other structure of this formula, so none was compared.", "In our tests on five chlorides and bromides, the gap in r²SCAN with a U was up to 1.5 eV too narrow.", "r²SCAN+U+rVV10 can choose the wrong magnetic order, or give one to a crystal that really has none.", "With a U, an order of the d orbitals can distort a crystal far more than it really does."], "caution": "Some of these results are doubtful; see the notes after them.", "values": {"formation_energy_eV_per_atom": -1.072, "energy_above_hull_meV_per_atom": 118, "band_gap_eV": 0.96, "gap_is_direct": false, "least_direct_gap_eV": 1.09, "density_g_per_cm3": 2.77, "volume_Å3_per_atom": 25.37, "magnetic_order": "ferromagnetic", "kind_of_order_is_decided_in_this_method": false, "net_moment_μB_per_formula_unit": 9.0, "dimensions_of_bonding": 1, "is_polar": true, "nearest_neighbours_Å": {"Fe–Cl": 2.14, "Ga–Cl": 2.29}, "neighbours": {"Fe1": "4 Cl (1 at 2.19, 1 at 2.32 and 2 at 2.39 Å) [FeCl₄ tetrahedron, angles 87 to 116°]", "Fe2": "4 Cl (1 at 2.14, 1 at 2.21 and 2 at 2.28 Å) [FeCl₄ tetrahedron, angles 91 to 118°]", "Ga": "6 Cl at 2.29 to 2.61 Å [GaCl₆ octahedron, uneven bonds, angles 84 to 94°]", "Cl1, Cl5 and Cl6": "1 Fe at 2.28 to 2.39 Å and 1 Ga at 2.29 to 2.41 Å (Fe–Cl–Ga 88 to 126°)", "Cl2": "1 Fe at 2.21 Å and 1 Ga at 2.61 Å (Fe–Cl–Ga 120°)", "Cl3 and Cl4": "1 Fe at 2.14 to 2.19 Å"}, "shortest_distances_of_other_pairs_Å": {"Fe–Ga": 3.25}, "lowest_mixture_of_other_formulas": [{"formula": "FeGa2Cl8", "space_group": "C2/c", "share_of_atoms": 0.5, "formation_energy_eV_per_atom": -1.283, "structure_is_by_analogy": true}, {"formula": "FeCl3", "space_group": "R-3", "share_of_atoms": 0.364, "formation_energy_eV_per_atom": -1.054, "structure_is_from": "the Materials Project"}, {"formula": "FeCl2", "space_group": "C2/m", "share_of_atoms": 0.136, "formation_energy_eV_per_atom": -1.217, "structure_is_from": "the Materials Project"}], "energy_above_that_mixture_meV_per_atom": 118}, "structure": {"cell": {"a": 13.253, "b": 7.015, "c": 6.003, "beta": 90.85}, "sites": [["Fe", "2a", 0, 0, 0], ["Fe", "2a", 0.3328, 0, 0.8359], ["Ga", "2a", 0.1611, 0, 0.4141], ["Cl", "2a", 0.012, 0, 0.6153], ["Cl", "2a", 0.3327, 0, 0.2044], ["Cl", "2a", 0.4871, 0, 0.7333], ["Cl", "2a", 0.8411, 0, 0.0962], ["Cl", "4b", 0.1037, 0.2341, 0.1785], ["Cl", "4b", 0.2431, 0.2316, 0.6531]], "relaxed_in": "r²SCAN+U+rVV10 (U = 2.5 eV on Fe)", "before_relaxation": {"source": "a calculated one from the Alexandria database", "space_group": "C2/m", "cell": {"a": 12.437, "b": 9.079, "c": 6.13, "beta": 92.58}, "sites": [["Fe", "4i", 0.1846, 0, 0.616], ["Ga", "2a", 0, 0, 0], ["Cl", "4i", 0.1659, 0, 0.2495], ["Cl", "4i", 0.352, 0, 0.7154], ["Cl", "8j", 0.0861, 0.1797, 0.7818]]}}, "notes_on_the_results": {"notes": ["The crystal's relaxation moved far from the starting structure.", "The crystal's relaxation began in space group C2/m with 11 atoms in the primitive cell, and didn't keep that symmetry.", "Through its 4 Cl, each Fe shares an edge with 1 Ga, and a corner with 1 Ga. Through its 6 Cl, Ga shares edges with 2 Fe, and corners with 2 Fe.", "The strongest bonds, judged by their lengths, form chains, and the shortest contact between those is Cl–Cl at 3.49 Å.", "The magnetic order is undecided, since an order that lay near or below parallel spins in rougher runs has no final run on this structure.", "Occupations of the d shells' natural orbitals, out of 1 for each spin, with U = 2.5 eV on Fe: Fe1, majority 1.00 × 3, 0.99 × 2 and minority 0.96, 0.12, 0.10, 0.08, 0.04; Fe2, majority 1.00 × 4, 0.99 and minority 0.26 × 2, 0.23, 0.14, 0.09.", "The electrons with a U may settle in several states, and this is the lowest that a search found in this cell. The orbitals with a U have less symmetry than the starting structure, and the atoms were free to follow.", "The band gap is indirect, from a point near k = (0, 0.56, 0) to the zone-boundary point k = (1, 0, −0.5). Both edges of the gap belong to the minority spin. The least direct gap within one spin lies at a point near k = (0, 0.56, 0). Here k is in the reciprocal axes of the conventional cell."]}, "run_times": {"relaxation_and_ground_state": ["The learned potential PET-OMat, first guess at the structure, which DFT may not use (11 atoms): 11 s on 4 vCPUs (AMD EPYC).", "r²SCAN+U+rVV10 single point, 9 runs (11 atoms): from 21 s (32 k-points, spin-polarised) to 36 s (36 k-points, spin-polarised) on 4 vCPUs (Intel Xeon), summing to 4.3 min.", "r²SCAN+U+rVV10 single point, 35 runs (spin-polarised): from 7 s (11 atoms, 80 k-points, light settings) to 47 s (22 atoms, 40 k-points, light settings) on 16 vCPUs, summing to 11 min.", "r²SCAN+U+rVV10 search for the lowest filling of the orbitals, 3 runs (11 atoms, spin-polarised, light settings): from 43 s (12 k-points) to 2.1 min (8 k-points) on 4 vCPUs (Intel Xeon), summing to 4.8 min.", "r²SCAN+U+rVV10 relaxation, 10 runs (spin-polarised): from 26 s (11 atoms, 160 k-points, 2 steps) to 1.7 min (11 atoms, 144 k-points, 10 steps) on 16 vCPUs (Intel Xeon), summing to 7.4 min.", "r²SCAN+U+rVV10 single point, 3 runs (11 atoms, spin-polarised, light settings): from 41 s (96 k-points) to 46 s (90 k-points) on 16 vCPUs, summing to 2.1 min.", "r²SCAN+U+rVV10 relaxation (11 atoms, 80 k-points, spin-polarised, 20 steps): 9.2 min on 16 vCPUs (Intel Xeon).", "r²SCAN+U+rVV10 single point with band energies, 2 runs (11 atoms, 144 k-points, spin-polarised): 35 s (bands at 34 k-points) and 70 s (bands at 116 k-points) on 16 vCPUs (Intel Xeon).", "Together these used 9.0 vCPU-hours."]}}